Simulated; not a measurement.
{"material": "amorphous B₆₈Na₁₇P₁₅ oxide", "nominal_atomic_percent": {"B": 27.42, "Na": 6.85, "O": 59.68, "P": 6.05}, "how_its_cells_were_made": "The learned potential PET-MAD-S 1.6 cooled 6 melts of about 99 atoms (starting temperature 2700 to 3400 K) at 75 to 93 K/ps, with its pressure corrected to DFT's, to 45% of their starting temperature, and then to 300 K in a few ps. VASP, in r²SCAN+rVV10 without spin, then relaxed each glass's atoms and volume at 0 K. Springs kept the hot anions from pairing. So fast a quench leaves more disorder than a real glass has, and the composition may really crystallise or unmix.", "cell": "Number 5 of 6. One cell's values scatter about the glass's.", "atoms_in_the_cell": {"B": 27, "Na": 7, "O": 59, "P": 6}, "structure": {"method": "A learned potential's quench, last relaxed in r²SCAN+rVV10 by our DFT code.", "cubic_cell_side_angstrom": 10.951, "positions_angstrom": {"B": [[10.07, 9.04, 7.25], [1.18, 1.69, 4.15], [6.95, 10.14, 7.84], [8.16, 8.86, 3.74], [9.23, 0.08, 3.18], [5.64, 4.33, 7.18], [5.31, 6.01, 8.81], [9.17, 7.45, 5.58], [1.7, 0.67, 6.19], [10.01, 2.44, 3.11], [1.65, 6.37, 1.51], [7.52, 5.43, 8.09], [9.69, 3.87, 1.31], [10.22, 6.28, 0.82], [1.45, 9.17, 5.99], [10.66, 10.01, 9.47], [2.57, 3.83, 9.09], [9.63, 10.66, 0.81], [2.03, 5.18, 3.67], [2.21, 7.87, 7.99], [5.52, 8.28, 7.54], [9.76, 5.78, 7.15], [2.76, 1.46, 8.28], [2.16, 10.2, 8.89], [8.25, 7.38, 1.86], [1.29, 5.58, 8.03], [3.15, 2.97, 4.0]], "Na": [[7.0, 5.07, 0.37], [5.16, 2.69, 10.34], [8.23, 5.27, 3.92], [5.53, 7.16, 2.88], [3.93, 6.68, 5.8], [7.39, 1.43, 4.98], [3.4, 10.5, 3.97]], "O": [[3.1, 2.55, 9.06], [2.11, 6.59, 8.47], [8.55, 10.24, 4.03], [1.68, 5.18, 2.38], [6.87, 3.52, 4.27], [2.1, 1.62, 7.1], [6.92, 4.83, 7.01], [4.84, 4.76, 8.2], [2.12, 8.06, 6.65], [5.09, 3.63, 6.11], [8.41, 1.81, 6.94], [2.4, 4.05, 4.35], [9.48, 7.35, 1.15], [7.05, 10.32, 6.47], [4.5, 3.02, 3.82], [7.39, 0.16, 8.66], [6.33, 9.02, 8.34], [9.12, 1.46, 3.39], [7.48, 6.34, 2.07], [0.89, 10.62, 9.12], [4.77, 4.59, 0.79], [2.05, 6.35, 4.43], [4.56, 6.37, 9.99], [1.68, 4.28, 8.17], [9.01, 7.82, 4.3], [7.93, 8.65, 2.37], [3.12, 0.23, 8.77], [5.11, 8.81, 6.29], [9.85, 9.37, 8.59], [9.61, 3.7, 2.67], [0.4, 2.27, 3.21], [0.6, 6.31, 0.58], [1.5, 7.62, 2.35], [2.56, 1.73, 3.91], [6.75, 5.92, 9.11], [0.19, 9.46, 6.58], [6.81, 8.65, 4.54], [2.79, 4.55, 10.24], [2.99, 6.46, 0.88], [7.27, 2.72, 0.37], [8.89, 5.51, 8.15], [9.59, 5.02, 0.66], [9.79, 2.66, 0.57], [9.36, 6.1, 5.86], [2.27, 10.4, 6.09], [9.09, 8.26, 6.69], [8.52, 0.53, 0.48], [9.98, 10.58, 2.12], [3.59, 8.19, 3.72], [10.33, 10.07, 10.79], [5.17, 5.44, 4.36], [0.74, 1.09, 5.26], [5.44, 10.8, 4.68], [2.48, 8.87, 8.88], [1.29, 8.79, 4.53], [0.14, 5.87, 7.39], [8.79, 2.0, 9.4], [6.45, 2.46, 8.5], [5.05, 7.06, 7.79]], "P": [[2.14, 7.79, 3.73], [6.08, 9.68, 5.4], [8.5, 2.0, 10.94], [5.5, 3.99, 4.59], [3.82, 5.46, 0.05], [7.7, 1.69, 8.22]]}}, "density": {"method": "The volume that VASP's r²SCAN+rVV10 gave after the learned potential's quench.", "known_error": "It was 4% from the measured density (root mean square) in 45 oxide glasses and dense films.", "g_per_cm3": 2.0}, "thermal_conductivity": {"method": "Calculated by the harmonic theory of Allen and Feldman, in r²SCAN+rVV10 without spin, by our plane-wave PAW DFT code. That relaxed the cell's atoms again at its volume, to 0.003 eV/Å, and found its force constants by perturbation theory, at 500 eV and Γ. They were interpolated to 4×4×4 wavevectors, with the long-ranged forces of the Born charges. A mode's diffusivity sums its couplings to the others by the heat flux, and we gave that sum's delta function a Gaussian's standard deviation of 1.8 meV, which is four spacings of the lower half of the modes. The modes have Bose–Einstein statistics, and the structure is frozen at every temperature. Anharmonicity, the long free paths of sound waves, any electrons' heat and a film's interfaces are left out.", "known_error": "It usually reads low, and it failed its check on films. For about 55 bulk oxide glasses at room temperature, it gave a median 0.8 of the measured value, and 0.65 to 1.1 for eight in ten. About a quarter of those were measured as diffusivities, which we multiplied by our own heat capacities. For 19 oxide and nitride films the median was 0.8 too, but that range was 0.5 to 1.6, and it predicted the changes between one laboratory's films no better than assuming none. In–Zn and In–Ga–Zn oxides read 0.45 to 0.75, and no oxide of Hf or Zr could be checked. Other temperatures are nearly unchecked, and the cold values can be much lower still, as Si₃N₄'s was at 100 K.", "cautions": ["Some of these results are doubtful; see the notes after them."], "at_300_k_w_per_m_k": 0.547, "along_x_y_and_z_at_300_k_w_per_m_k": [0.437, 0.663, 0.542], "by_temperature_w_per_m_k": {"100 K": 0.274, "150 K": 0.36, "200 K": 0.433, "250 K": 0.494, "300 K": 0.547, "400 K": 0.632, "500 K": 0.696, "600 K": 0.742}, "notes_on_the_results": {"cautions": ["In this cell, some interpolated modes away from Γ are imaginary, and are left out."]}}, "dielectric_response": {"method": "Perturbation theory in r²SCAN+rVV10 by our DFT code, on a shifted 2×2×2 mesh, with the ions' part from the harmonic modes at Γ. One soft mode can dominate that part in a cell.", "known_error": "These weren't themselves checked against measurements. In 356 oxide cells both constants were a median 2% above those of a method in VASP, whose static constant erred by about 25% against measured oxides. That one was 1.6 to 1.8 times too high for five of nine films with much La or Zr, and only 0.4 to 0.6 of the four highest measured constants, those of Nb₂O₅, SrTa₂O₆, LaLuO₃ and a bismuth borate.", "electronic_dielectric_constant": 2.11, "static_dielectric_constant": 4.23, "mean_born_charges_e": {"B": 2.24, "Na": 1.06, "O": -1.48, "P": 3.24}}, "run_times": ["r²SCAN+rVV10 relaxation, perturbation theory with a field and Allen–Feldman sums in our DFT code (99 atoms): 447 s on 16 vCPUs (AMD EPYC)."]}